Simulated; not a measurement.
{"formula": "LaBiO2S", "space_group": "P2_1/m", "property": "effective masses", "method": {"name": "r²SCAN without spin–orbit coupling or phonons, as the bare bands' conductivity masses, averaged over each edge's carriers at 300 K", "program": "The DFT code and BoltzTraP2 26.3.1", "known_error": "Without spin–orbit coupling, masses in compounds of Tl, Pb, Bi, Po or At can be far off, and in our tests on two lead chalcogenides were about four times the measured ones or more."}, "notes": ["A carrier's mass is the harmonic mean over directions.", "The distance to the next band is the least at one k-point, among the states within 0.1 eV of the edge.", "Spin–orbit coupling on its heavy atoms can change the masses markedly.", "Coordinates of k are in the reciprocal axes of the conventional cell.", "The remaining notes are on the crystal's structure and ground state.", "Without spin–orbit coupling, the gap in r²SCAN of a compound of Pb, Bi or Po can be far wider than the real one, as it is in PbTe and Bi₂Te₃.", "With spin–orbit coupling a gap in r²SCAN is usually too narrow, so it needn't be nearer the real one than the gap without."], "values": {"electron_mass_mₑ": 0.94, "electron_masses_by_direction_mₑ": {"along b": 0.65, "at 4° from [10−1]": 0.71, "at 14° from [101]": 4.3}, "electron_density_of_states_mass_mₑ": 3.3, "effective_density_of_conduction_states_at_300_K_per_cm3": 1.5e+20, "conduction_bottom_at": "near k = (0.32, 0.37, 0.28)", "distance_to_the_next_conduction_band_eV": 0.24, "hole_mass_mₑ": 1.2, "hole_masses_by_direction_mₑ": {"at 7° from [101]": 0.48, "along b": 3.7, "at 17° from [10−1]": 4.4}, "hole_density_of_states_mass_mₑ": 2.3, "effective_density_of_valence_states_at_300_K_per_cm3": 8.6e+19, "valence_top_at": "zone-boundary point k = (0, 0, 0.5)", "distance_to_the_next_valence_band_eV": 0.13}, "structure": {"cell": {"a": 6.617, "b": 4.132, "c": 7.788, "beta": 106.93}, "sites": [["La", "2e", 0.2023, 0.25, 0.4309], ["Bi", "2e", 0.1867, 0.25, 0.919], ["O", "2e", 0.9801, 0.25, 0.1033], ["O", "2e", 0.9846, 0.25, 0.6383], ["S", "2e", 0.5616, 0.25, 0.2874]], "relaxed_in": "r²SCAN", "starting_structure": "a calculated one from the Alexandria database"}, "ground_state": {"method": "r²SCAN", "program": "dft", "energy_above_hull_meV_per_atom": 43, "magnetic_order": "none"}, "run_times": {"this_property": ["r²SCAN single point with band energies, 3 runs (10 atoms, 50 k-points): from 10 s (bands at 10 k-points) to 19 s (bands at 75 k-points) on 4 vCPUs (AMD EPYC), summing to 39 s.", "r²SCAN single point with band energies, 4 runs (10 atoms, 50 k-points): from 12 s (bands at 281 k-points) to 19 s (bands at 320 k-points) on 16 vCPUs (AMD EPYC), summing to 64 s.", "BoltzTraP2, band interpolation and Boltzmann transport (10 atoms, 6 bands, 587 irreducible k-points): 40 s on 4 vCPUs (AMD EPYC).", "Together these used 22 vCPU-minutes."]}}